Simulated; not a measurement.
{"material": "amorphous SiO₂/largely crystalline HfO₂ with an oxide layer of 75% Te and 25% Zr", "family": "dipole layers between amorphous silica and largely crystalline hafnia", "design": {"dopant": "Te", "codopant": "Zr", "share": 25}, "added_cations_1e14_per_cm2": {"Te": 5.44, "Zr": 1.81}, "method": "Learned potentials made this structure. NEP89 quenched the two films, and PET-MAD relaxed them, and then, with every mass set to 25 u, melted the middle of the stack at 5000 K, held it at 3200 K for 4.5 ps, cooled it to 1400 K in 9 ps and then to 100 K, and relaxed it. r²SCAN at 500 eV (PAW, Γ point, dipole correction) then relaxed it for up to 12 steps, towards 0.12 eV/Å. Atoms tagged 0 stayed where the potentials put them, and those tagged 2 moved as one body. The undoped stacks' and crystalline oxides' values were calculated beforehand in the DFT code, with the same PAW files. A threshold shift is the vacuum step of a blank, which is the same stack with a layer of HfO₂, less this stack's.", "check_against_measurements": "This method missed its check: for six elements, differences between mean shifts were 0.32 V off, where 0.25 was allowed and predicting no change gives 0.44. That supports a large change's direction, and not its size. The other quantities are unchecked. No measured shift was compared for Te. No measured shift was compared for Zr.", "limits": "There is no silicon channel, gate metal or fixed charge, and the layer was put at the interface by hand. The potentials have no explicit long-range electrostatics. PET-MAD's energies favour large dipoles more than r²SCAN's do, so it probably exaggerates differences between layers. The slab's free faces can set its gap. The melt's height is fixed by an assumed volume for each oxide, which the added thickness mostly repeats.", "note": "This is one small glass. Its step scatters from glass to glass by 0.6 to 1.2 V, depending on the layer, so only the mean of many is a prediction. A state's shares are as the DFT code divides it among the atoms, and another division would give other shares.", "zero_of_the_shifts": "The blank only adds HfO₂ to HfO₂, which should shift nothing, yet its vacuum step lies 0.26 ± 0.05 V from that of the stack with no layer, for an unknown cause. So the zero of these shifts is unsure by about that much, and those from the blank were mostly more negative than the measured ones.", "threshold_shift_of_all_cells_V": {"mean": -0.697, "standard_error": 0.067, "cells": 126, "mean_from_the_stack_with_no_layer": -0.439}, "r2SCAN": {"vacuum_step_hafnia_less_silica_eV": 0.69, "slab_gap_eV": 1.937, "highest_filled_state_shares": {"O": 0.96, "Si": 0.0, "Hf": 0.04, "Zr": 0.0, "Te": 0.0}, "lowest_empty_state_shares": {"O": 0.43, "Si": 0.03, "Hf": 0.0, "Zr": 0.02, "Te": 0.51}, "threshold_shift_V": -2.055, "largest_force_left_eV_per_angstrom": 0.083, "dopants": {"Te": {"effective_coordination_number": 3.2, "oxygen_bond_angstrom": 1.918, "share_of_its_oxygens_on_Si": 0.17, "share_of_its_oxygens_on_Hf": 0.56}, "Zr": {"effective_coordination_number": 4.89, "oxygen_bond_angstrom": 2.053, "share_of_its_oxygens_on_Si": 0.2, "share_of_its_oxygens_on_Hf": 0.5}}, "Si_O_Si_bridges": 45, "oxygens_on_one_Si": 6, "O_O_bonds": 0}, "structure_from_the_learned_potentials": {"cell_angstrom": [10.5, 10.5, 30.0], "elements": "O O O O O Si Si O Si Si Si Si O O O O O O Si O O O Si O Si Si O Si Si O O O O O O Si O O O O Si O O O O Si Si Si O O O Si Si Si O O O O O O O Si O O O Si O O Si Si O O Hf O O O Hf Hf O O O O Hf O O Hf O O Hf O Hf O O O Hf O O O O O Hf Hf O O O O O O O Hf O O O O O O O Hf Hf Hf Hf O O O O O Hf O O Hf Hf O O Hf Hf O O Hf Hf O Hf Hf O O O Zr O Zr O O O O Te O O O Te Te O O O Te O O Te O Te O", "tags": "000111011101001011000011101100111010001100010100101011000010011110001111122112112121112111222211122221122222211211121122211122222212112112111221111111111111111111111111", "positions_angstrom": [[0.65, 7.372, 8.65], [7.923, 1.244, 8.878], [8.606, 9.774, 5.866], [3.677, 9.78, 16.604], [2.789, 10.21, 11.02], [8.084, 6.597, 9.916], [7.054, 9.508, 6.308], [6.855, 6.646, 10.949], [8.046, 2.816, 9.202], [6.404, 6.11, 12.401], [3.577, 5.791, 7.24], [3.114, 9.782, 12.556], [9.646, 9.429, 8.173], [1.666, 3.479, 5.314], [8.96, 7.928, 10.153], [0.365, 2.667, 7.412], [1.268, 4.369, 10.188], [2.98, 6.171, 11.179], [6.63, 6.561, 7.044], [2.725, 1.775, 6.935], [2.504, 6.864, 6.641], [7.392, 6.573, 8.488], [0.726, 2.55, 12.515], [0.993, 1.598, 11.226], [5.502, 3.507, 11.112], [6.426, 0.661, 8.616], [5.754, 0.363, 10.084], [10.205, 4.218, 10.589], [10.016, 9.482, 6.605], [9.395, 3.806, 5.541], [9.446, 2.94, 9.973], [9.18, 5.433, 10.258], [7.257, 0.549, 12.356], [0.58, 0.2, 6.422], [5.226, 2.139, 11.912], [1.262, 1.297, 7.425], [8.175, 3.65, 7.854], [7.003, 2.709, 5.614], [6.703, 3.317, 10.011], [5.014, 6.754, 12.891], [0.353, 3.848, 6.265], [1.536, 0.612, 8.853], [5.041, 6.431, 7.332], [4.736, 10.148, 12.579], [3.737, 4.37, 6.495], [3.398, 6.648, 12.662], [5.783, 1.675, 5.924], [3.136, 2.977, 5.93], [6.104, 4.526, 12.228], [4.432, 2.27, 5.197], [2.074, 10.454, 13.592], [7.929, 3.869, 6.267], [2.803, 4.935, 10.164], [1.409, 0.267, 10.413], [6.676, 9.743, 7.881], [6.801, 7.912, 6.138], [5.627, 1.62, 7.558], [6.175, 0.134, 5.482], [10.417, 6.058, 17.097], [0.434, 5.36, 6.882], [0.163, 8.031, 6.188], [10.231, 8.54, 9.364], [0.409, 9.478, 10.488], [4.069, 3.938, 10.462], [2.901, 8.177, 12.805], [0.928, 6.899, 7.094], [2.892, 5.455, 8.672], [7.207, 5.324, 6.157], [5.726, 0.616, 11.703], [2.574, 4.103, 14.351], [10.295, 3.87, 12.175], [10.164, 3.633, 18.088], [1.118, 7.904, 17.543], [1.515, 0.105, 22.79], [10.26, 8.21, 24.801], [10.301, 1.762, 21.131], [6.559, 5.525, 19.225], [3.263, 1.521, 23.274], [10.386, 6.926, 21.149], [3.117, 7.978, 21.214], [6.764, 0.151, 24.745], [3.08, 1.713, 16.713], [10.261, 6.77, 23.277], [1.69, 1.64, 18.889], [4.988, 9.458, 19.083], [8.595, 0.752, 20.604], [5.011, 7.884, 22.987], [1.695, 6.66, 19.201], [1.166, 8.413, 20.593], [4.699, 1.807, 18.744], [5.012, 9.358, 24.376], [8.523, 5.356, 22.791], [3.262, 0.152, 24.747], [8.509, 7.882, 22.989], [3.234, 0.457, 18.257], [3.303, 1.453, 21.165], [6.406, 2.486, 16.576], [6.758, 8.21, 24.803], [5.012, 2.636, 22.984], [6.763, 5.4, 24.746], [5.012, 4.107, 24.374], [1.639, 2.558, 20.661], [7.312, 7.568, 18.537], [10.265, 5.401, 24.751], [3.262, 5.402, 24.748], [3.263, 8.212, 24.801], [8.523, 0.104, 22.791], [1.514, 5.354, 22.792], [10.264, 0.15, 24.748], [10.355, 5.464, 19.146], [1.922, 9.328, 18.84], [8.512, 2.633, 22.988], [8.883, 4.058, 15.337], [10.073, 7.9, 18.852], [8.158, 1.776, 18.928], [1.511, 7.883, 22.99], [0.42, 1.14, 16.119], [3.222, 5.243, 19.17], [3.26, 6.772, 23.276], [6.76, 6.771, 23.277], [1.512, 9.357, 24.376], [4.757, 6.613, 19.639], [6.764, 1.425, 21.203], [9.947, 9.521, 20.816], [5.017, 0.108, 22.79], [10.264, 2.96, 24.798], [8.512, 9.356, 24.376], [6.76, 2.962, 24.8], [1.515, 2.633, 22.987], [1.514, 4.106, 24.376], [8.635, 7.854, 20.378], [3.264, 2.961, 24.8], [6.742, 7.244, 21.144], [4.522, 3.168, 16.884], [6.761, 1.523, 23.275], [1.186, 4.376, 20.091], [6.312, 4.054, 20.405], [8.515, 4.106, 24.375], [4.983, 8.21, 20.748], [7.563, 9.626, 19.82], [5.096, 2.52, 20.599], [10.263, 1.52, 23.274], [5.013, 5.357, 22.79], [4.004, 3.781, 15.023], [10.138, 1.609, 13.364], [1.189, 2.779, 17.008], [2.134, 3.069, 13.101], [0.33, 10.317, 14.719], [7.632, 6.526, 13.408], [5.048, 4.743, 18.04], [2.975, 7.082, 16.964], [3.549, 3.876, 20.547], [6.628, 9.257, 18.04], [8.543, 5.805, 19.834], [2.705, 5.637, 13.708], [8.503, 0.363, 14.907], [9.511, 7.154, 12.969], [4.05, 8.134, 15.841], [7.76, 4.602, 17.657], [1.348, 3.928, 15.356], [10.117, 6.371, 14.544], [8.826, 5.777, 16.01], [9.619, 8.921, 13.438], [2.682, 4.075, 17.692], [8.247, 2.724, 17.243], [5.741, 7.95, 16.658], [8.151, 1.682, 13.715], [0.747, 8.795, 15.854]]}, "structure_after_r2SCAN": {"cell_angstrom": [10.5, 10.5, 30.0], "elements": "O O O O O Si Si O Si Si Si Si O O O O O O Si O O O Si O Si Si O Si Si O O O O O O Si O O O O Si O O O O Si Si Si O O O Si Si Si O O O O O O O Si O O O Si O O Si Si O O Hf O O O Hf Hf O O O O Hf O O Hf O O Hf O Hf O O O Hf O O O O O Hf Hf O O O O O O O Hf O O O O O O O Hf Hf Hf Hf O O O O O Hf O O Hf Hf O O Hf Hf O O Hf Hf O Hf Hf O O O Zr O Zr O O O O Te O O O Te Te O O O Te O O Te O Te O", "tags": "000111011101001011000011101100111010001100010100101011000010011110001111122112112121112111222211122221122222211211121122211122222212112112111221111111111111111111111111", "positions_angstrom": [[0.65, 7.372, 8.65], [7.923, 1.244, 8.878], [8.606, 9.774, 5.866], [3.668, 9.536, 16.806], [2.77, 10.15, 11.045], [8.102, 6.561, 9.92], [7.054, 9.508, 6.308], [6.874, 6.574, 10.949], [8.058, 2.813, 9.208], [6.438, 6.059, 12.418], [3.577, 5.791, 7.24], [3.119, 9.718, 12.587], [9.646, 9.429, 8.173], [1.666, 3.479, 5.314], [8.966, 7.896, 10.153], [0.365, 2.667, 7.412], [1.292, 4.33, 10.182], [2.932, 6.129, 11.235], [6.63, 6.561, 7.044], [2.725, 1.775, 6.935], [2.504, 6.864, 6.641], [7.392, 6.573, 8.488], [0.72, 2.489, 12.57], [1.014, 1.577, 11.251], [5.527, 3.49, 11.126], [6.426, 0.661, 8.616], [5.762, 0.357, 10.082], [10.233, 4.179, 10.602], [10.016, 9.482, 6.605], [9.395, 3.806, 5.541], [9.467, 2.916, 9.962], [9.205, 5.397, 10.251], [7.252, 0.543, 12.372], [0.58, 0.2, 6.422], [5.204, 2.117, 11.888], [1.262, 1.297, 7.425], [8.175, 3.65, 7.854], [7.003, 2.709, 5.614], [6.72, 3.307, 10.012], [5.034, 6.685, 12.876], [0.353, 3.848, 6.265], [1.536, 0.612, 8.853], [5.041, 6.431, 7.332], [4.733, 10.122, 12.574], [3.737, 4.37, 6.495], [3.412, 6.57, 12.721], [5.783, 1.675, 5.924], [3.136, 2.977, 5.93], [6.165, 4.467, 12.256], [4.432, 2.27, 5.197], [2.078, 10.362, 13.636], [7.929, 3.869, 6.267], [2.817, 4.928, 10.176], [1.415, 0.251, 10.426], [6.676, 9.743, 7.881], [6.801, 7.912, 6.138], [5.627, 1.62, 7.558], [6.175, 0.134, 5.482], [10.366, 5.811, 17.221], [0.434, 5.36, 6.882], [0.163, 8.031, 6.188], [10.222, 8.535, 9.372], [0.397, 9.481, 10.479], [4.121, 3.975, 10.454], [2.935, 8.108, 12.851], [0.928, 6.899, 7.094], [2.892, 5.455, 8.672], [7.207, 5.324, 6.157], [5.728, 0.595, 11.717], [2.606, 3.99, 14.464], [10.314, 3.821, 12.183], [10.147, 3.366, 18.166], [1.092, 7.692, 17.71], [1.5, -0.299, 22.932], [10.244, 7.806, 24.942], [10.298, 1.416, 21.266], [6.544, 5.22, 19.39], [3.247, 1.118, 23.415], [10.391, 6.583, 21.273], [3.101, 7.618, 21.366], [6.749, -0.252, 24.886], [3.064, 1.465, 16.852], [10.245, 6.366, 23.418], [1.656, 1.419, 19.001], [4.987, 9.153, 19.286], [8.585, 0.426, 20.766], [4.996, 7.481, 23.128], [1.69, 6.375, 19.301], [1.158, 8.104, 20.791], [4.694, 1.537, 18.882], [4.997, 8.954, 24.517], [8.508, 4.952, 22.932], [3.247, -0.252, 24.888], [8.494, 7.478, 23.13], [3.197, 0.229, 18.444], [3.277, 1.1, 21.27], [6.403, 2.213, 16.731], [6.743, 7.807, 24.945], [4.996, 2.232, 23.125], [6.748, 4.997, 24.887], [4.997, 3.704, 24.515], [1.62, 2.269, 20.82], [7.277, 7.25, 18.68], [10.25, 4.997, 24.892], [3.247, 4.999, 24.89], [3.248, 7.808, 24.942], [8.508, -0.299, 22.932], [1.499, 4.951, 22.933], [10.249, -0.254, 24.89], [10.357, 5.199, 19.286], [1.893, 9.07, 19.031], [8.497, 2.23, 23.13], [8.898, 3.855, 15.363], [10.05, 7.604, 19.002], [8.15, 1.481, 19.061], [1.496, 7.479, 23.131], [0.375, 1.05, 16.113], [3.218, 4.95, 19.334], [3.245, 6.369, 23.417], [6.744, 6.368, 23.418], [1.497, 8.954, 24.517], [4.744, 6.294, 19.821], [6.737, 1.068, 21.336], [9.931, 9.188, 20.993], [5.002, -0.295, 22.932], [10.249, 2.557, 24.939], [8.497, 8.952, 24.517], [6.745, 2.558, 24.941], [1.5, 2.229, 23.128], [1.499, 3.703, 24.517], [8.622, 7.529, 20.539], [3.249, 2.557, 24.942], [6.727, 6.913, 21.283], [4.523, 2.909, 17.014], [6.746, 1.12, 23.416], [1.159, 4.076, 20.216], [6.303, 3.726, 20.541], [8.5, 3.703, 24.516], [4.963, 7.895, 20.944], [7.579, 9.308, 19.95], [5.087, 2.2, 20.761], [10.248, 1.116, 23.415], [4.998, 4.954, 22.931], [4.016, 3.593, 15.142], [10.117, 1.526, 13.369], [1.211, 2.6, 17.1], [2.115, 2.998, 13.186], [0.353, 10.144, 14.808], [7.644, 6.5, 13.425], [5.042, 4.472, 18.183], [2.906, 6.86, 17.04], [3.515, 3.544, 20.686], [6.594, 8.941, 18.218], [8.535, 5.497, 19.962], [2.79, 5.524, 13.783], [8.528, 0.164, 14.883], [9.565, 6.974, 13.108], [4.018, 7.924, 15.991], [7.755, 4.303, 17.759], [1.385, 3.827, 15.474], [10.054, 6.268, 14.726], [8.776, 5.494, 16.176], [9.727, 8.751, 13.491], [2.702, 3.832, 17.808], [8.248, 2.41, 17.402], [5.671, 7.675, 16.83], [8.179, 1.567, 13.81], [0.751, 8.711, 16.046]]}, "run_times": ["melt and quench of 2 cells with the learned potential PET-MAD, 64 runs (168 atoms): 2,189 to 7,628 s each on 4 vCPUs (AMD EPYC, Intel Xeon).", "r²SCAN relaxation, 128 runs (168 atoms): 124 to 956 s each on 16 vCPUs (AMD EPYC, Intel Xeon).", "HSE06 single point, 3 runs (168 atoms): 392 to 545 s each on 16 vCPUs (AMD EPYC)."]}